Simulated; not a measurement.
{"formula": "PdGeTe4", "space_group": "Cmc2_1", "property": "Bader charges", "method": {"name": "r²SCAN+rVV10, with Bader's analysis of the density", "program": "our DFT code", "known_error": "In our tests on over 100 crystals, our DFT code's and VASP's mean charges of an element differed by 0.01 e in the median, and by about 0.3 e at most, in perchlorates, where our DFT code's match a calculation with all the electrons."}, "notes": ["Sites are numbered by element in the order of the structure's list, and are given only where an element's atoms differ by 0.05 e or more.", "A Bader charge is not an oxidation state: in a salt it's usually smaller, and in an alloy it also counts how the atoms share the space.", "Our own script averages the atoms' charges, and gives any maximum of the density on a bond between two like atoms of a non-metal or metalloid to those atoms.", "Electrons between the atoms, as in an electride, count as an atom's unless the density has a maximum there.", "The values leave out spin–orbit coupling."], "caution": "The crystal's structure or ground state is in some doubt; see the notes after the results.", "values": {"mean_charges_e": {"Pd": -0.22, "Ge": 0.43, "Te": -0.05}, "charges_of_unlike_sites_e": {"Te1": -0.18, "Te2": 0.08, "Te3": -0.01, "Te4": -0.11}, "mean_basin_volumes_Å3": {"Pd": 18.8, "Ge": 19.2, "Te": 33.1}}, "structure": {"cell": {"a": 4.075, "b": 15.703, "c": 10.654}, "sites": [["Pd", "4a", 0, 0.1884, 0], ["Ge", "4a", 0, 0.2626, 0.2005], ["Te", "4a", 0, 0.13, 0.7548], ["Te", "4a", 0, 0.1996, 0.435], ["Te", "4a", 0, 0.4191, 0.5653], ["Te", "4a", 0, 0.4381, 0.8224]], "relaxed_in": "r²SCAN+rVV10", "starting_structure": "a calculated one from the Open Quantum Materials Database"}, "ground_state": {"method": "r²SCAN+rVV10", "program": "our DFT code", "energy_above_hull_meV_per_atom": 47, "magnetic_order": "none"}, "notes_on_the_results": {"notes": ["The remaining notes are on the crystal's structure and ground state.", "Another structure of this formula, one from Alexandria in space group P2/m, lies 24 meV per atom below the crystal."]}, "run_times": {"this_property": ["Our DFT code, r²SCAN+rVV10 single point with Bader charges (12 atoms, 288 k-points): 51 s on 16 vCPUs (Intel Xeon)."]}}